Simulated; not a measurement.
{"formula": "Zn2GeSiN4", "space_group": "I-4", "property": "point defect", "of": {"defect": "Al on Si's site"}, "method": {"name": "r²SCAN supercell at one k-point, searched from several starting structures in PBEsol, corrected for its size, and set against HSE06's band edges", "program": "VASP 6.6.1, with our DFT code for the band edges and the permittivity, and pydefect 0.10.1 for the correction", "known_error": "Twenty-four acceptors' levels were 0.26 eV from measured ones on average, and mostly too deep, and localised holes were up to 0.8 eV too deep; formation energies were 0.5 eV off for Schottky and Frenkel pairs, nearly all in halides, and a like calculation of neutral oxygen vacancies was 0.8 eV off."}, "notes": ["Charges from +1 to −1 were calculated, in a supercell of 80 atoms whose images lie 9.6 Å apart. There, at one mean-value k-point, away from Γ, VASP relaxed eleven defect structures with PBEsol, and then, with r²SCAN, the best at each charge that the defect held. A relaxation stops, often at its first step in the second functional, once it is predicted to gain under 4 meV more in the first or 8 meV in the second, and that gain is counted. One that runs out of steps may have up to 50 meV left. The size correction (after Kumagai and Oba) uses a static permittivity of 9.5 to 9.8 by axis.", "This Al has no valence electron left to give once the defect's charge is −1, so at +1 the further holes are on the host's atoms. Only the nearest neighbours are listed, so longer bonds may be left out. HSE06 often makes so wide a gap too narrow, by a few tenths of an eV or, in the widest, by over 2 eV, so levels may lie further from one edge or both than is given, and one just inside the true gap may be missed. The edges' error also passes into the formation energies of charged states, and of those with a shallow or localised carrier.", "The remaining notes are on the crystal's structure and ground state.", "The gap in r²SCAN is typically 20 to 30% too narrow, by our tests."], "caution": "Some of these results are doubtful; see the notes after them.", "structure": {"cell": {"a": 4.496, "c": 8.515}, "sites": [["Zn", "2a", 0, 0, 0], ["Zn", "2c", 0, 0.5, 0.25], ["Ge", "2b", 0, 0, 0.5], ["Si", "2d", 0, 0.5, 0.75], ["N", "8g", 0.2059, 0.2607, 0.6299]], "relaxed_in": "r²SCAN", "starting_structure": "a calculated one from the Open Quantum Materials Database"}, "values": {"host_band_gap_eV": 4.0, "stable_charges": [1, 0, -1], "transition_levels": [{"charges": "+1/0", "above_valence_band_eV": null, "below_conduction_band_eV": null}, {"charges": "0/-1", "above_valence_band_eV": 0.63, "below_conduction_band_eV": 3.38, "kind": "hole localised at the defect"}], "formation_energy_with_fermi_level_at_valence_band_top_eV": {"+1": 2.44, "0": 2.44, "-1": 3.06}, "formation_energy_with_fermi_level_in_mid_gap_eV": 1.06, "growth_for_these_energies": {"chemical_potentials_from_elements_at_0_K_eV": {"Al": -2.59, "Si": -2.52}, "in_equilibrium_with": ["the phases into which the crystal would decompose, in its place", "elemental Ge", "elemental Zn", "solid ZnGeN₂ from the Materials Project", "solid ZnSiN₂ from the Materials Project", "solid AlN from the Materials Project"]}, "unpaired_electrons": {"+1": 0, "0": 1, "-1": 0}}, "ground_state": {"method": "r²SCAN", "program": "our DFT code", "energy_above_hull_meV_per_atom": 9, "magnetic_order": "none"}, "notes_on_the_results": {"notes": ["Aligned by the mean electrostatic potential, HSE06's valence-band top lies 0.70 eV below r²SCAN's, and its conduction-band bottom 0.25 eV above r²SCAN's, whose gap is 3.05 eV with the supercell's settings. Unless it is said below, a deep level stays put while those edges move, so its depth changes by that edge's shift.", "The level (+1/0) isn't settled, since if the localised hole comes out too deep, it comes out too near the valence band. The crossing (+1/−1) doesn't depend on that, and lies 0.31 eV above the valence-band top. At the level (0/−1) the hole is localised on and around one N (one with 1 Al, 1 Ge and 2 Zn neighbours). Its energy is taken from the orbital that it empties, in the distorted cell with that orbital filled, since r²SCAN would spread it out, and moves with the valence-band top from r²SCAN to HSE06. In our tests holes that spread this far over their neighbours came out 0.2 to 0.3 eV too deep in a cell of the usual size.", "At a charge of −1, it has 4 N at 1.85 Å, where Si had 4 N at 1.75 Å. At a charge of +1, it has 4 N at 1.78 to 1.84 Å, where Si had 4 N at 1.75 Å, and lies 0.3 Å off the site, and 2 N atoms have moved 0.7 Å off their sites, and two N have formed a bond of 1.60 Å. At a charge of 0 the defect has the localised hole. 22% of its orbital is on one N, with 18% on another N and 15% in all on two Zn, up to 4.8 Å away. The first N's bond to Ge, of 1.83 Å, lengthens by 0.02 Å, its bond to Al, of 1.85 Å, lengthens by 0.02 Å, and its 2 bonds to Zn, of 1.99 Å, lengthen by between 0.01 and 0.07 Å.", "By these energies the crystal can't form from N₂ at 1000 K and 1 bar (−1.03 eV for N), so, of the growths that its competing phases allow, the one that needs the least of that gas is taken, whether or not it is the best. These energies put the crystal 9 meV per atom above its competing phases of other formulas, which is within the functional's error, so it is taken as level with them, which narrows the chemical potentials' range or fixes them.", "The following capture's numbers are only for information, and aren't settled, since the carrier is loosely trapped, and in GaN such a one's emission came out 0.8 eV too low. At a charge of 0 the defect can capture an electron from the conduction-band bottom, which frees 3.38 eV. The atoms then move, by 0.9 amu^½ Å in mass-weighted distance, and give 0.33 eV to phonons, so the emission peaks at 3.05 eV. Of that relaxation, 0.16 eV is the correction for the cell's size, mostly for the ions' polarisation beyond it. The motion and its forces are only those within the cell. By the forces that set off that motion, the phonons' mean energy is 67 meV, and so the Huang–Rhys factor is 4.9. That makes the band 0.35 eV wide at half its height in the cold, and 0.38 eV at 300 K. The two states' parabolas cross 7.1 eV up, which is the classical barrier to capture without light. Any error in HSE06's gap passes into these energies.", "These numbers aren't settled, and are only for information. Counted from the valence-band top, the runs put the level (+1/0) at 0.00 eV.", "With the Fermi level less than 0.94 eV below the conduction-band bottom its energy is below zero, so it would form until it had pushed the Fermi level back.", "Another form of this crystal is 4 meV per atom lower, so this one may be unstable to a distortion that this supercell can't hold."]}, "run_times": {"this_property": ["Our DFT code, r²SCAN single point (8 atoms, 5×5×5 k-mesh): 5 s on 4 vCPUs (AMD EPYC).", "Our DFT code, HSE06 single point with band energies (8 atoms, 75 k-points, bands at 3 k-points): 25 s on 16 vCPUs (AMD EPYC).", "Our DFT code, r²SCAN single point with band energies (8 atoms, 245 k-points, bands at 4 k-points): 7 s on 4 vCPUs (AMD EPYC).", "Our DFT code, r²SCAN DFPT Γ-point phonons, permittivity and Born charges with their ground state (8 atoms, 5×5×5 k-mesh, further k-points of its own for the field's response): 21 s on 16 vCPUs (Intel Xeon).", "pydefect, finite-size charge corrections, 13 runs: 2 to 5 s each on 4 vCPUs (AMD EPYC), summing to 34 s.", "Its runs, timed or not, include those on the perfect crystal, and any on an element, but not those behind its hull of competing phases."]}}